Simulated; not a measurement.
{"defect": "a dangling bond on N, backed by two Si", "passivant": "F", "place": "1.4 Å into the amorphous Si₃N₄ from interface 2, Si(001) under Si₃N₄", "stack": "Si₃N₄ on Si(001)", "series": ["one dangling bond's passivants (at H146, a dangling bond on N, backed by two Si) in a stack of Si₃N₄ on Si(001), by the passivant", "F on the dangling bonds in a stack of Si₃N₄ on Si(001)"], "model": "The clean cell has 253 atoms and is 11.5 × 11.5 Å in the plane. It repeats 19 Å of Si and 10 Å of amorphous Si₃N₄, with no vacuum. In the plane the Si has r²SCAN's lattice constant (a = 5.444 Å). The film is one small network of about 2.9 g/cm³, which stands in for the glass. 12% of its atoms are H, which its band edges and permittivity leave out. The channel's atoms with one, two and three bonds to N number 1, 6 and 2 at interface 1, and 2, 5 and 3 at interface 2. The cell has one twofold N atom and one fourfold N atom. The cell is one of 48 networks that were annealed by switching bonds under a model of springs, with 18 H atoms on chosen sorts of site. The learned potential PET-MAD relaxed the lowest, and r²SCAN chose among eight for a low energy, a clean gap, a small field in the channel and a usual density. The cell was aged until 47 anneals and pushes with PET-MAD proposed nothing that r²SCAN put 0.01 eV lower. r²SCAN then relaxed its atoms and its period. A real interface has many local structures, and this is only one.", "method": "Plane-wave PAW DFT in our DFT code, with waves that fade out about a cutoff of 510 eV and end at 561, the one k-point (¼, ¼, ¼) and 0.01 eV of Gaussian smearing. The meta-GGA r²SCAN and the screened hybrid HSE06 each relaxed all the atoms, at a fixed lattice. The learned potential PET-MAD, which knows no charge, relaxed 11 starts of the bare defect and 40 with the passivant, and proposed their forms. Rough neutral single points, and then the relaxed states' orbitals, suggested which charges could be stable with the Fermi level between about -1.5 and 2.7 eV on HSE06's scale below. No charge past ±4 was tried, nor past ±2 in a cell that differs from the clean one only by an O atom or an added H. r²SCAN relaxed the likeliest forms, and any that were built by rule, with the charge 0 or −1 when bare and 0 with the passivant. In each charge that the passivated one held, it also relaxed any new form among the lowest two that another learned potential found from those forms and 32 or more distortions. For the passivated defect that search had two rounds, whose starts and forms are counted together, repeats included. The second had more and other distortions, and handed up to twice as many forms to r²SCAN. HSE06 relaxed the lowest of them, and further starts. Each charge's lowest state was then solved again with a free spin and a search for lower electronic states. A charge counts only if it stays at the defect, and its periodic images are removed by this study's own solution of Komsa and Pasquarello's model for layered dielectrics. The single points are only of the charges that HSE06 holds. So small a cell can't show a shallow level. A layer's band edges are calculated apart, in the same functional on a k-mesh, and lined up by the potential at its inner atoms. They are the bulk material's, and lack a thin layer's confinement, though a monolayer's are those of the lone sheet. A crystal's have r²SCAN's shift from spin–orbit coupling, which nothing else has, and a glass's lie in the tails of its bands. No energy has vibrations or temperature.", "known_errors": "Against 10 measured activation energies of H₂'s reaction with dangling bonds and of the H's loss, with zero-point terms, HSE06 was 0.35 eV off on average (16% of their size). That missed our marks, but beat predicting no change between like cases. The others' mean misses were: HISS 0.36 eV (17%), r²SCAN 0.39 eV (18%). At the Si and Ge of a channel, its barriers counted from H₂ in the gas were on average 0.33 eV too low (21%), and its energies to free an H atom 0.48 eV too high (18%). Some of the measured barriers count from H₂ dissolved in the oxide, which could move that first error by 0.1 eV (6%) either way. Those are all in Si, SiGe, SiC or SiO₂, and no other material's, passivant's or step's energy was checked. r²SCAN's anharmonic X–H stretches were on average 2.6% from 12 measured ones, some of them on free surfaces. That failed our check, as it did no better between like cases than predicting no change. Against 10 measured levels of dangling bonds at Si and SiC under SiO₂, HSE06 was 0.58 eV off on average (28% of the gap). That failed our check, as it did no better between like cases than predicting no change. On Si its +1/0 levels were on average 0.31 eV too low (28%), and its 0/−1 levels 0.13 eV too high (12%). On SiC those of a C adatom over a second-layer C, which may not be the measured centre, were 2.01 eV too high (62%). Against 46 measured levels of main-group defects in bulk crystals, placed in the middle of such stacks' channels, HSE06 gave a value for 43, and was 0.13 eV off on average (7% of the gap). That missed our marks, but beat predicting no change between like cases. Against 24 measured levels of transition metals placed likewise, HSE06 was 0.18 eV off on average (13% of the gap). That passed our check. Against 9 measured levels in insulators, which are less surely assigned, HSE06 gave a value for 7, and was 0.54 eV off on average (8% of the insulator's calculated gap), mostly too low. That missed our marks, but beat predicting no change between like cases. Against 36 measured valence offsets at insulators, HSE06 was 0.73 eV off on average (36% of their size), mostly too low. That missed our marks, but beat predicting no change between like cases. HSE06's isotropic hyperfine couplings were a median of 22% from 9 measured ones. That missed our marks, but beat predicting no change between like cases. This stack's HSE06 barrier for holes from Si into amorphous Si₃N₄, as a mean over its interfaces, is 0.43 eV (23%) under the median of 5 laboratories' measurements. This stack's HSE06 barrier for electrons from the valence edge of Si into amorphous Si₃N₄, as a mean over its interfaces, is 0.20 eV (6%) under one laboratory's measurement. At the nitride's K centre (a dangling bond on Si with three N behind it), HSE06 had the neutral's spin on that Si, as measured, at 6 of 6 sites, and the measured negative U at 2 of 6 sites (with no value at 1). The mean of its two levels was 1.22 eV too low (27% of the gap). This is no independent check. A 4×4 k-mesh moved r²SCAN's formation energies of seven defects by up to 0.03 eV (about 1%) in a stack on Si that is 12 Å wide, and a Si vacancy's by 0.18 eV (about 5%) in one of 11 Å. The search for forms had one round unless the method says two, and it can miss a lower one, above all in a glass. After one round, a harder search put some charge over 0.1 eV lower in r²SCAN in 18 of 70 random defects, by 0.55 eV on average (19% of those formation energies) and up to 1.3. After two, a third round did so in 8 of 50 others, by 0.47 eV on average (23% of those formation energies) and up to 1.0. A state with fewer than two unpaired electrons had our DFT code's light search for lower electronic states, and its standard one lowered none of 180 such states. In 139 defects, VASP's r²SCAN levels on the same structures differed by 0.02 eV on average (0.8% of the first layer's HSE06 gap). In 73 cases drawn at random, a wider search from another seed found a passivated form over 0.1 eV lower in r²SCAN for 21, by up to 3.44 eV (74% of its binding energy). In 69 cases, VASP's r²SCAN binding energy on the same structures differed by 0.03 eV on average (0.5%).", "notes": ["The stack was built round an H atom at this site, so a larger passivant may have less room than one that was there as the insulator grew.", "In each charge the search preferred forms in which the passivant stays as a cap on that atom. One with other bonds can be lower.", "The lone interstitial: In HSE06's charge −1 it brings the new bond Si176–F254.", "Bare: The defect may have further levels in its own layer's wider gap, since a charge whose orbital lies in the bands of Si can't be kept on it here.", "Bare: A level within about 1 eV of an edge of amorphous Si₃N₄ may be that of a carrier which the glass traps by itself, beside the defect.", "Bare: At a level outside the gap of Si, one of the two charges would in time give its carrier to those bands. It stays at the defect here, since this thin cell's gap is wider or its own atoms hold it.", "With the passivant: No other charge was run, as no form had an orbital at the defect that could take one in that range. This cell can't show a shallow level.", "With the passivant: The defect may have further levels in its own layer's wider gap, since a charge whose orbital lies in the bands of Si can't be kept on it here."], "conventions": "Edges, levels and orbitals count from each functional's own valence edge of Si, where that layer comes nearest to the bare defect, though a lone interstitial inside that layer counts from the edge at its own place. A built-in field makes that edge vary with depth, which moves any energy that changes the charge. A binding energy is what it takes to remove the passivant, and a reaction energy is negative where passivation gives energy off. An energy at an edge or at mid-gap has the Fermi level there in Si, and each defect in its lowest held charge. Atoms keep their numbers in the clean stack, added ones follow those, and z runs across the layers. Each near atom is at its periodic image nearest the defect, so a bond may cross the cell's edge. An IAO charge is an atom's charge in our DFT code's intrinsic atomic orbitals.", "band_edges_eV": {"HSE06": {"Si": {"valence": 0.0, "conduction": 1.13}, "amorphous Si₃N₄": {"valence": -1.47, "conduction": 2.98}}, "HISS": {"Si": {"valence": 0.0, "conduction": 1.41}, "amorphous Si₃N₄": {"valence": -1.75, "conduction": 3.52}}, "TASK": {"Si": {"valence": 0.0, "conduction": 1.0}, "amorphous Si₃N₄": {"valence": -1.38, "conduction": 3.13}}, "r²SCAN": {"Si": {"valence": 0.0, "conduction": 0.76}, "amorphous Si₃N₄": {"valence": -1.12, "conduction": 2.43}}, "G₀W₀ from HSE06, in the bulk crystal, on HSE06's scale, with no like correction to the defect's levels": {"known_error": "G₀W₀'s edges aren't shown to be better than the hybrids'. It has no vertex terms or vibrations, its gap of Si is 1.41 eV, or 26% over the 1.12 measured at room temperature, and a start from r²SCAN made seven crystals' gaps 6 to 15% narrower.", "Si": {"valence": -0.55, "conduction": 0.86}}}, "binding_energy_eV": {"against a free F atom": {"with both in charge 0": {"HSE06": 2.54, "HISS": 2.6}, "at the valence edge": {"HSE06": 2.22, "HISS": 2.44, "r²SCAN": 2.06}, "at mid-gap": {"HSE06": 1.66, "HISS": 1.74, "r²SCAN": 1.68}, "at the conduction edge": {"HSE06": 1.1, "HISS": 1.04, "r²SCAN": 1.3}}, "against interstitial F, as found at one place 4.5 Å into the amorphous Si₃N₄": {"at the valence edge, where HSE06 gives that the charge −1": {"HSE06": -0.38, "r²SCAN": -1.11}, "at mid-gap, where HSE06 gives that the charge −1": {"HSE06": -1.51, "r²SCAN": -1.87}, "at the conduction edge, where HSE06 gives that the charge −1": {"HSE06": -2.64, "r²SCAN": -2.63}}}, "reaction_energy_at_mid-gap_eV": {"exchanging atoms with F₂ molecules": {"HSE06": -0.88, "HISS": -1.09, "r²SCAN": -0.83}, "from HF, giving off 1/2 H₂": {"HSE06": 2.02, "HISS": 1.95, "r²SCAN": 1.99}}, "effect on the gap of Si": {"bare, it has the charge −1 across the gap, as a fixed charge or an ionised acceptor; with the passivant, it is neutral across the gap": ["HSE06", "HISS", "r²SCAN"]}, "lowest_held_charges_as_the_Fermi_level_rises_through_that_gap": {"bare": {"HSE06": ["−1"], "HISS": ["−1"], "TASK": ["−1"], "r²SCAN": ["−1"]}, "passivated": {"HSE06": ["0"], "HISS": ["0"], "r²SCAN": ["0"]}}, "charge_transition_levels_eV": {"bare": {"0/−1": {"HSE06": -0.32, "HISS": -0.15, "TASK": -0.77}}, "passivated": "No deep level was found."}, "agreement_of_the_functionals": {"spread_of_the_binding_energy_at_mid-gap": "0.08 eV, or 5% of HSE06's binding energy", "all_give_the_reaction_with_the_elements_one_sign": true, "all_give_one_effect_on_the_gap": true}, "bare_at_mid-gap_in_HSE06": [{"charge": "−1", "net_spin_moment_mu_B": 0, "atoms": [{"atom": "N145", "bonds_angstrom": {"Si162": 1.617, "Si188": 1.641}, "bond_angles_degrees": [119.8], "iao_charge": -1.21, "iao_charge_in_the_clean_stack": -1.06}], "largest_move_of_a_host_atom_angstrom": {"within 5 Å": 0.28, "beyond": 0.07}, "localised_orbitals": [{"eV": -0.97, "spin": "both", "filling": 1.0, "share_on_the_near_atoms": 0.4, "largest_shares": {"N145": 0.24}}], "included_correction_for_periodic_images_eV": 0.1}], "passivated_in_HSE06": [{"charge": "0", "net_spin_moment_mu_B": 0, "atoms": [{"atom": "F254", "bonds_angstrom": {"N145": 1.419}, "iao_charge": -0.21}, {"atom": "N145", "bonds_angstrom": {"F254": 1.419, "Si162": 1.721, "Si188": 1.73}, "bond_angles_degrees": [111.3, 111.4, 127.1], "iao_charge": -0.6, "iao_charge_in_the_clean_stack": -1.06}], "new_bonds_angstrom": {"N145–F254": 1.42}, "largest_move_of_a_host_atom_angstrom": {"within 5 Å": 0.12, "beyond": 0.04}, "included_correction_for_periodic_images_eV": 0.0, "near_atoms_angstrom": {"N145": [0.69, 0.18, -0.02], "F254": [-0.69, -0.18, 0.02], "Si162": [1.51, -0.64, -1.29], "Si188": [0.92, 1.81, 0.49], "N147": [0.23, -1.55, -1.88], "Si165": [-1.42, -1.13, -2.16], "H120": [-1.15, -2.12, 1.56], "N196": [-0.21, 2.87, -0.21], "N220": [0.57, 1.79, 2.2], "N205": [-2.15, 1.57, 1.54], "N253": [1.99, 0.43, -2.55], "N203": [2.45, 2.14, -0.33], "N199": [2.88, -1.55, -0.25], "N235": [-2.0, 0.46, -2.71], "Si167": [-1.83, 2.89, 0.44], "N223": [2.95, 0.65, 1.73], "N207": [-2.7, -1.95, -1.18], "Si157": [2.98, -1.03, 1.66], "N217": [-3.77, 0.34, -0.36]}}], "run_times": ["r²SCAN relaxation in our DFT code, 20 runs (252 to 254 atoms): 48 to 418 s each on 16 vCPUs (AMD EPYC, Intel Xeon, Intel Xeon 6975P-C).", "search of the defect's forms with the learned potential PET-MAD, 5 runs (252 to 254 atoms): 234 to 814 s each on 16 vCPUs (AMD EPYC, Intel Xeon).", "r²SCAN single point with a search for lower states in our DFT code, 4 runs (252 to 254 atoms): 81 to 269 s each on 16 vCPUs (AMD EPYC, AMD EPYC 9755, AMD EPYC 9R45).", "r²SCAN rough single points on the proposed forms in our DFT code, 7 runs (252 to 254 atoms): 45 to 70 s each on 16 vCPUs (AMD EPYC, Intel Xeon, Intel Xeon Platinum 8488C).", "HSE06 relaxation in our DFT code, 5 runs (252 to 254 atoms): 280 to 2,349 s each on 16 vCPUs (AMD EPYC, AMD EPYC 9755, Intel Xeon).", "HSE06 single point with a search for lower states in our DFT code, 3 runs (253 to 254 atoms): 389 to 1,186 s each on 32 vCPUs (AMD EPYC, AMD EPYC 9755, Intel Xeon).", "HSE06 relaxation in our DFT code, 2 runs (252 to 253 atoms): 21 to 25 s each on one H100.", "HSE06 single point with a search for lower states in our DFT code, 3 runs (252 to 253 atoms): 34 to 37 s each on one H100.", "HISS single point with a search for lower states in our DFT code, 3 runs (252 to 253 atoms): 44 to 50 s each on one H100.", "HISS single point with a search for lower states in our DFT code (253 atoms): 376 s on 32 vCPUs (AMD EPYC).", "TASK single point with a search for lower states in our DFT code, 2 runs (252 atoms): 10 to 13 s each on one H100.", "TASK single point with a search for lower states in our DFT code (253 atoms): 80 s on 16 vCPUs (AMD EPYC).", "r²SCAN relaxation in our DFT code (253 atoms): 11 s on one H100.", "relaxations with a learned potential, and not DFT, 5 runs (253 to 254 atoms): 4 to 18 s each on one shared H100.", "r²SCAN single point with a search for lower states in our DFT code (253 atoms): 10 s on one H100."]}